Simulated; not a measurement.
{"formula": "Ni2Ga3", "space_group": "P-3m1", "property": "vacancy", "of": {"defect": "Ga vacancy", "site": ["Ga", "2d", "1/3", "2/3", 0.6406], "ends_as": "Ni on Ga's site beside a vacancy of Ni", "charge": 0}, "method": {"name": "r²SCAN supercell, relaxed in a fixed cell", "program": "dft", "known_error": "In 25 pure metals the vacancy's energy was 0.3 eV from the measured one on average and up to 1.1 eV off; no alloy or metallic compound was checked, and of magnetic compounds only two oxides, whose O vacancies were 0.3 and 0.9 eV too high."}, "notes": ["It is in a supercell of 60 atoms that repeats every 9.4 Å.", "In the compound the chemical potential of Ga is at most its element's, and wherever it is lower, the vacancy costs less by as much.", "An element's sites are numbered in the order in which the structure lists them."], "structure": {"cell": {"a": 4.023, "c": 4.846}, "sites": [["Ni", "2d", "1/3", "2/3", 0.142], ["Ga", "1a", 0, 0, 0], ["Ga", "2d", "1/3", "2/3", 0.6406]], "relaxed_in": "r²SCAN", "starting_structure": "a measured one from the Crystallography Open Database"}, "values": {"formation_energy_with_its_atom_put_in_its_element_eV": 2.04, "the_same_with_no_atom_moved_eV": 2.42, "element_as": "α-Ga (space group Cmce)", "change_of_net_moment_muB": 0.0}, "ground_state": {"method": "r²SCAN", "program": "dft", "energy_above_hull_meV_per_atom": 0, "magnetic_order": "none"}, "notes_on_the_results": {"notes": ["Of the sites that DFT relaxed, the cheapest is Ga2. The energy with no atom moved is rough, since it adds the gain by relaxing as found on the relaxation's coarser k-points.", "Relaxing moves the nearest atoms: 5 Ni by between 2.40 Å inwards and 0.05 Å outwards; 3 Ga by 0.25 Å inwards. One Ni atom moves into the empty site and leaves its own, so the defect is an antisite beside a vacancy of Ni. The distances that shorten by 0.4 Å or more, to under 3.6 Å, are 1 Ni–Ni from 4.85 to 2.47 Å, 3 Ni–Ni from 4.18 to 2.59 Å, 3 Ga–Ni from 4.76 to 2.76 Å and 3 Ga–Ga from 4.02 to 3.55 Å.", "The final run's finer k-points lowered the vacancy's energy by 0.10 eV, which is included. A learned potential (PET-OMat) gave DFT its first guesses. It also pushed the atoms around this vacancy to look for other minima, and the lowest that it reached in that way led DFT to the form that counts. Such a search can miss a still lower one. Also relaxed: Ga1, 0.04 eV higher (its largest move is Ga's 0.10 Å); Ga2 from its first guess, 0.09 eV higher (its largest move is Ga's 0.20 Å)."]}, "run_times": {"this_property": ["The learned potential PET-OMat, relaxations of a supercell with a vacancy (59 atoms, 2 defect positions): 43 s on 16 vCPUs (Intel Xeon).", "r²SCAN relaxation in a fixed cell, 4 runs (3×3×3 k-mesh, 4 steps): from 37 s (60 atoms) to 41 s (59 atoms) on 16 vCPUs, summing to 2.6 min.", "r²SCAN single point, 11 runs (59 atoms): from 17 s (3×3×3 k-mesh) to 1.9 min (196 k-points) on 16 vCPUs, summing to 12 min.", "r²SCAN single point, 2 runs (5 atoms): 4 s (324 k-points) and 16 s (2,352 k-points) on 4 vCPUs (AMD EPYC).", "Together these used 4.1 vCPU-hours.", "Its runs, timed or not, include those on the perfect crystal, but not any shared ones behind its element's energy."]}}